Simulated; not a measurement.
{"formula": "Na4IrO4", "space_group": "I4/m", "property": "lattice thermal conductivity", "of": {"temperature_K": 600}, "method": {"name": "the phonons' Boltzmann equation with three-phonon, four-phonon and isotope scattering but none by spins, and wave-like tunnelling between branches, on forces from r²SCAN", "program": "The DFT code, phono3py 4.13 and FourPhonon 1.3, with our own scripts for the force constants", "known_error": "In our tests near 300 K, some in PBEsol, crystals that were too anharmonic for this method or had imaginary modes came out at 0.3 to 4 times the measured value."}, "notes": ["The crystal is taken as perfectly ordered, and any mixing of its elements on one kind of site, as in a solid solution, would usually lower the conductivity, and greatly if their masses differ widely.", "The forces are those of the antiferromagnetic state that was calculated, at 0 K. Heat that the spins carry is left out, and so is their scattering of phonons. That scattering would lower the lattice's part, above all where the spins are disordered. In our test at 300 K, MnF₂, MnO and MnTe, and NiO and Fe₂O₃ with a U, came out at 0.7 to 1.4 times their measured conductivities, but Cr₂O₃ at 3.4 times.", "Wavevectors q are in the reciprocal axes of the conventional cell.", "The values leave out spin–orbit coupling.", "The remaining notes are on the crystal's structure and ground state.", "With spin–orbit coupling a gap in r²SCAN is usually too narrow, so it needn't be nearer the real one than the gap without.", "The magnetic orders were compared without spin–orbit coupling, which is strong on Ir, and can change which is lowest.", "r²SCAN can choose the wrong magnetic order, or give one to a crystal that really has none."], "caution": "Some of these results are doubtful; see the notes after them.", "structure": {"cell": {"a": 7.105, "c": 4.703}, "sites": [["Na", "8h", 0.1966, 0.4085, 0], ["Ir", "2a", 0, 0, 0], ["O", "8h", 0.0846, 0.7441, 0]], "relaxed_in": "r²SCAN", "starting_structure": "a calculated one from the Materials Project"}, "values": {"conductivity_W_per_m_K": null}, "ground_state": {"method": "r²SCAN", "program": "dft", "energy_above_hull_meV_per_atom": 0, "magnetic_order": "antiferromagnetic"}, "notes_on_the_results": {"notes": ["The conductivity isn't settled, since in displacements as large as thermal motion's at 600 K the cubic forces are 31.8% of the harmonic ones, and we trust force constants of the lattice at rest only up to 30%. Its phonons' widths are on average 7.3% of their frequencies. The fitted force constants give no imaginary phonon.", "The solution itself came to 2.28 W/(m K), as a mean over directions. That and the figures below may be far off, and count as no values. In our tests, crystals that were too anharmonic mostly came out at 0.4 to 0.9 times their measured conductivities, but CuI at 4 times. The force constants were fitted to the forces in 66 randomly displaced supercells, with Born charges found by perturbation theory with PBEsol+U, on the crystal as relaxed in that, with a U of 2.5 eV on Ir.", "By direction, the solution came to 2.40 W/(m K) in the plane of a and b, and 2.05 along c.", "The heat capacity is 2.98 MJ/(m³ K). In displacements as large as classical thermal motion's, the cubic forces are 32% of the harmonic ones. The strongest bonds set that figure, which says little of a loosely held atom. Over all the modes, most of which carry little heat, the phonons' widths are on average 7.3% of their frequencies, and would be 4.6% without four-phonon scattering. Four-phonon collisions make 21% of the scattering of those that carry the heat.", "Half of the heat is carried by phonons below 61 cm⁻¹, and nine tenths below 194, in a spectrum that reaches 708 and whose widest gap runs from 462 to 580. Half is carried by free paths of over 8.2 nm, in modes that hold 1.5% of the heat capacity. Half is carried by phonons that are faster than 2.3 km/s, and half by those that live longer than 3.2 ps. These medians follow whichever modes still carry the heat, so more scattering can raise them.", "By frequency, in steps of 50 cm⁻¹ from zero, the shares of the heat are 41, 30, 12, 8, 3, 1 and 1%, with 5% above 350. By branch, counted from the lowest at each wavevector, the first 6 carry 31, 24, 17, 7, 4 and 4%, and the other 21 together 14%.", "These are the 8 modes with the largest shares of the heat on this mesh of 1,078 wavevectors, each with its number of equivalent wavevectors, its frequency, speed and lifetime, and their joint share: branch 1 at q = (1/7, 0, 0), ×4, 14 cm⁻¹, 2.1 km/s, 91 ps, 5.1%; branch 2 at q = (1/7, 0, 0), ×4, 19 cm⁻¹, 3.1 km/s, 21 ps, 2.6%; branch 1 at q = (1/7, 1/7, 0), ×4, 20 cm⁻¹, 2.1 km/s, 47 ps, 2.4%; branch 3 at q = (1/7, 0, 1/11), ×8, 39 cm⁻¹, 4.1 km/s, 6.2 ps, 2.2%; branch 3 at q = (1/7, 0, 0), ×4, 29 cm⁻¹, 4.3 km/s, 8.1 ps, 1.9%; branch 3 at q = (1/7, 1/7, 1/11), ×8, 48 cm⁻¹, 4.0 km/s, 6.0 ps, 1.9%; branch 1 at q = (0, 0, 1/11), ×2, 13 cm⁻¹, 2.0 km/s, 78 ps, 1.9%; branch 2 at q = (0, 0, 1/11), ×2, 13 cm⁻¹, 2.0 km/s, 78 ps, 1.9%. The modes nearest Γ also stand for the longer waves that the mesh misses, so their shares, and those of the lowest frequencies, depend on the mesh. The four-phonon rates are sampled at random, so the lifetime and share of a mode that is scattered mostly that way can be far off.", "It would be 27% higher without four-phonon scattering, the same with one isotope of each element, and 1% lower by relaxation times, which treat every collision as resisting the flow. Tunnelling between modes gives 17% of it, or 0.39 W/(m K), which is left out of the shares of the heat above. Our own correction for the longest sound waves, which phono3py's mesh samples poorly, gives 9% of the conductivity. In grains of 100 nm, whose walls scatter every phonon, it is 1.95 W/(m K), or 86% as much. That includes 0.39 W/(m K) of tunnelling, which was calculated again with the walls' scattering added to the modes' widths. Of the heat in those grains, tunnelling aside, half is carried below 68 cm⁻¹ and nine tenths below 218, and the lowest three branches carry 65%. With tunnelling, the conductivity within such a grain is 2.03 W/(m K) along a, 2.03 along b and 1.79 along c. Tunnelling isn't calculated again for the mean values without four-phonon scattering and with one isotope of each element, but is held at 0.39 W/(m K).", "By the fitted force constants, the lowest optical mode at Γ is 155 cm⁻¹, moving the atoms mostly perpendicular to c, with 77% of its kinetic energy on Na and 20% on Ir; and the lowest mode of the waves that double the cell, at q = (1/2, 0, 1/2), is 66 cm⁻¹, moving the atoms mostly perpendicular to c, with 69% of its kinetic energy on Ir, 18% on O and 13% on Na. A mode can be low because its atoms are heavy, so these shares needn't show which atom is held most loosely.", "At 600 K its phonons are strongly damped. Heat then also shifts their frequencies, which is left out, and can change the value by a third or more.", "A separate calculation of its harmonic spectrum, by frozen waves, found no imaginary mode at its own wavevectors.", "The remaining notes are on the crystal's structure and ground state.", "Learned potentials relaxed some other structures of this formula and put them higher, and DFT didn't calculate them, so one may still be lower.", "Without a U, the gap in r²SCAN of a compound with moments on an open d shell can be several times too narrow."]}, "run_times": {"this_property": ["Drawing of randomly displaced supercells: 2 s on 4 vCPUs (AMD EPYC).", "r²SCAN single point, 70 runs (spin-polarised): from 13 s (54 atoms, 2×2×2 k-mesh) to 67 s (90 atoms, 9 k-points) on 16 vCPUs (AMD EPYC), summing to 32 min.", "PBEsol+U single point, 6 runs (18 atoms, spin-polarised): from 7 s (24 k-points, light settings) to 17 s (192 k-points) on 4 vCPUs (AMD EPYC), summing to 66 s.", "PBEsol+U search for the lowest filling of the orbitals, 2 runs (18 atoms, 12 k-points, spin-polarised, light settings): 4 to 5 s each on 4 vCPUs (AMD EPYC).", "PBEsol+U relaxation (18 atoms, 72 k-points, spin-polarised, 5 steps): 8 s on 16 vCPUs (AMD EPYC).", "PBEsol+U single point with band energies, 2 runs (18 atoms, 160 k-points, spin-polarised): 14 s (bands at 87 k-points) and 16 s (bands at 25 k-points) on 16 vCPUs (AMD EPYC).", "PBEsol+U single point with band energies (18 atoms, 160 k-points, bands at 6 k-points, spin-polarised): 18 s on 4 vCPUs (AMD EPYC).", "PBEsol+U DFPT permittivity and Born charges with their ground state (18 atoms, 90 k-points, further k-points of its own for the field's response, spin-polarised): 36 s on 16 vCPUs (AMD EPYC).", "phono3py and FourPhonon, phonon Boltzmann transport with three-phonon scattering and randomly sampled four-phonon processes, after a fit of force constants to given forces (9 atoms, 1,078 three-phonon q-points): 2.9 min on 16 vCPUs (Intel Xeon).", "Together these used 9.7 vCPU-hours."]}}